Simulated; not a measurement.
{"formula": "Np(BF4)3", "space_group": "P6_3/m", "property": "Bader charges", "method": {"name": "r²SCAN+U (U = 1 eV on Np), with Bader's analysis of the density", "program": "our DFT code", "known_error": "In our tests on over 100 crystals, our DFT code's and VASP's mean charges of an element differed by 0.01 e in the median, and by about 0.3 e at most, in perchlorates, where our DFT code's match a calculation with all the electrons."}, "notes": ["A Bader charge is not an oxidation state: in a salt it's usually smaller, and in an alloy it also counts how the atoms share the space.", "Our own script averages the atoms' charges, and gives any maximum of the density on a bond between two like atoms of a non-metal or metalloid to those atoms.", "The values leave out spin–orbit coupling.", "The remaining notes are on the crystal's structure and ground state.", "The ground state's moments on neptunium are the spins alone, without the orbital moments that spin–orbit coupling brings. The real moments on neptunium, and their order, may be quite different, or they may vanish.", "With spin–orbit coupling a gap in r²SCAN+U is usually too narrow, so it needn't be nearer the real one than the gap without.", "r²SCAN+U can choose the wrong magnetic order, or give one to a crystal that really has none."], "caution": "The crystal's structure or ground state is in some doubt; see the notes after the results.", "values": {"mean_charges_e": {"Np": 2.5, "B": 2.52, "F": -0.84}, "mean_basin_volumes_Å3": {"Np": 17.6, "B": 1.0, "F": 14.7}}, "structure": {"cell": {"a": 9.047, "c": 5.874}, "sites": [["Np", "2c", "1/3", "2/3", 0.25], ["B", "6h", 0.3842, 0.0931, 0.25], ["F", "6h", 0.0244, 0.4715, 0.25], ["F", "6h", 0.2145, 0.0131, 0.25], ["F", "12i", 0.2002, 0.7433, 0.5556]], "relaxed_in": "r²SCAN+U (U = 1 eV on Np)", "starting_structure": "a calculated one from the Alexandria database"}, "ground_state": {"method": "r²SCAN+U", "program": "our DFT code", "energy_above_hull_meV_per_atom": 0, "magnetic_order": "ferromagnetic", "kind_of_order_is_decided_in_this_method": false}, "notes_on_the_results": {"notes": ["The basins leave out 6% of the cell, where the density is under 0.001 electrons per bohr³.", "The remaining notes are on the crystal's structure and ground state.", "The magnetic order is undecided, since the lowest states are too close to rank with confidence.", "An order of the f orbitals shifts atoms by up to 0.01 Å, which is averaged out in the structure that is given."]}, "run_times": {"this_property": ["Our DFT code, r²SCAN+U single point with Bader charges (32 atoms, 112 k-points, spin-polarised): 84 s on 16 vCPUs (Intel Xeon)."]}}